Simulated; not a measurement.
{"formula": "MnB2O4", "space_group": "P2_1/c", "property": "band gap", "method": {"name": "HSE06, without phonons or spin–orbit coupling", "program": "dft", "known_error": "We have no test on such salts of divalent manganese, and in our tests on ten ionic halides without moments, to which it gave 4 to 6 eV, HSE06 was 1.1 to 2.6 eV narrower than the measured band gap."}, "notes": ["Excitations within a partly filled d shell can absorb light far below this gap.", "Coordinates of k are in the reciprocal axes of the conventional cell.", "The remaining notes are on the crystal's structure and ground state.", "r²SCAN+U can choose the wrong magnetic order, or give one to a crystal that really has none."], "values": {"band_gap_eV": 6.04, "gap_type": "indirect, but nearly direct", "valence_top_at": "zone-boundary point k = (0, 0, 0.5)", "conduction_bottom_at": "Γ", "least_direct_gap_eV": 6.05, "least_direct_gap_at": "Γ", "sizes_of_the_largest_moments_within_atomic_spheres_μB": {"Mn": 4.24}}, "structure": {"cell": {"a": 7.121, "b": 7.468, "c": 8.79, "beta": 94.13}, "sites": [["Mn", "4e", 0.0003, 0.2141, 0.3754], ["Mn", "4e", 0.4705, 0.7425, 0.6426], ["B", "4e", 0.1824, 0.0679, 0.1378], ["B", "4e", 0.2055, 0.5637, 0.3684], ["B", "4e", 0.302, 0.1005, 0.6199], ["B", "4e", 0.3119, 0.5977, 0.8838], ["O", "4e", 0.0097, 0.5044, 0.3289], ["O", "4e", 0.1685, 0.2481, 0.5813], ["O", "4e", 0.2217, 0.7481, 0.3067], ["O", "4e", 0.2315, 0.559, 0.0316], ["O", "4e", 0.2603, 0.5587, 0.5309], ["O", "4e", 0.297, 0.0618, 0.2858], ["O", "4e", 0.3226, 0.0575, 0.7835], ["O", "4e", 0.4891, 0.1568, 0.5791]], "relaxed_in": "r²SCAN+U (U = 1.7 eV on Mn)", "starting_structure": "a calculated one from the Materials Project"}, "ground_state": {"method": "r²SCAN+U", "program": "dft", "energy_above_hull_meV_per_atom": 20, "band_gap_eV": 4.91, "magnetic_order": "antiferromagnetic"}, "run_times": {"this_property": ["HSE06 single point with band energies (56 atoms, 12 k-points, bands at 7 k-points, spin-polarised): 2.5 min on 16 vCPUs (AMD EPYC)."]}}